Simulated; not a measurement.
{"material": "amorphous Be₀.₉Er₀.₁O₁.₀₅ on Ge", "family": "amorphous insulators on silicon, germanium and other cubic channels", "design": {"channel": "Ge", "host": "Be", "guest": "Er", "share": 0.1, "nitrogen": 0}, "what": "one periodic stack of amorphous Be₀.₉Er₀.₁O₁.₀₅ and Ge(001), with two interfaces", "formula": "Be77Er8Ge88O105", "method": "A stack is periodic, with two abrupt interfaces on Ge(001), and has no native oxide, interlayer, hydrogen or fixed charge. The insulator has just enough extra anions to take the electrons of the faces' cut bonds. The insulator was melted and quenched between the faces by the learned potential PET-MAD, with every mass set to 25 u, under restraints that keep the channel whole, its back bonds free of anions, the anions apart and the film unpolarised. Then r²SCAN relaxed it for up to about eight steps at one k-point, with the channel's inner planes held, and lined up the two sides by the potentials at their atoms. The insulator's edges are medians over 6 cells of the glass alone, which PET-MAD quenched and r²SCAN relaxed. They are from PBE0 with 1/ε∞ of exact exchange, in one snapshot of PET-MAD's zero-point and 300 K vibrations. The channel's edges are HSE06's at r²SCAN's lattice, with the valence edge raised as spin–orbit coupling raises r²SCAN's. The code is our DFT code, but for the channel's lattice and spin–orbit shift and the glass's ε∞, which are VASP's.", "check_against_measurements": {"summary": "This method failed its check, against internal photoemission from one group on 12 channels and photoemission from seven groups on silicon. Between channels, a change in the insulator's conduction edge over the channel's valence edge was 0.68 eV off (root mean square), where 0.5 was allowed and predicting no change gives 0.70. A change of insulator was 0.69 eV off for electrons, against 0.64, and 0.87 for holes, against 0.92. Without silica, both were about twice as far off as predicting no change. Against internal photoemission, the conduction edges of insulators other than silica lay 0.5 eV too low on silicon, on average, and 0.5 eV too high on germanium. Barriers for holes were 0.7 eV too high on average, and Al₂O₃'s and HfO₂'s on silicon 0.9 to 2.3 eV too high. Nine of the alloy channels weren't compared, SiGe among them. The channel's gap, which the barrier for electrons subtracts, is unchecked, as are the density, the permittivity and the bonds.", "properties": {}}, "known_limit": "Where our DFT code holds a lanthanide's 4f shell in the core, it uses pslibrary's PAW files with an added f projector. That projector was set by agreement with VASP, so a repeat in VASP isn't wholly independent.", "caveats": ["The potential feels no long-range field, and it sets where the ions near the interface end up, and so the interface's dipole. Melting eight pairs again in r²SCAN moved their mean barriers by up to 0.7 eV, and the standard errors leave that out.", "A stack has a gap if r²SCAN gives it over 0.3 eV at its one k-point. The others are averaged in, and the mean is unsound if they are the majority.", "The learned potential treated Er as Y. DFT has Er with its 4f shell in the core, so the edges leave out any 4f levels.", "By our own rule, a cell is partly crystallised if its cations' strongest Bragg peak is over half a perfect crystal's. Glassy ones have 0.15 to 0.4 of it, and some lie between.", "The hybrid's gaps of these glasses can miss those of real films by about 2 eV either way. Silica's is 9.9 eV against a measured 8.9 (Afanas'ev and Stesmans, 2000)."], "this_stack": {"electron_barrier_ev": 4.014, "hole_barrier_ev": 3.071, "r2scan_gap_at_one_k_point_ev": 0.581}, "mean_of_all_stacks": {"electron_barrier_ev": 3.833, "hole_barrier_ev": 3.253, "percent_with_a_gap": 90.0}, "partly_crystallised": false, "strongest_bragg_peak_of_the_cations": 0.152, "mean_atom_of_the_channel_faces": {"bonds_to_insulator_anions": 2.062, "bonds_to_insulator_cations": 0.062, "bonds_along_the_face": 0.0, "share_with_under_four_bonds": 0.062}, "largest_force_left_ev_angstrom": 0.172, "quench_ps": 15.3, "structure_from_learned_potential": {"lattice_angstrom": [[11.361, 0.0, 0.0], [0.0, 11.361, 0.0], [0.0, 0.0, 30.156]], "sites_fractional": [["Ge", 0.9988, 0.0049, 0.4693], ["Ge", 0.3087, 0.278, 0.4828], ["Ge", 0.0078, 0.4807, 0.4758], ["Ge", 0.2983, 0.7787, 0.474], ["Ge", 0.5007, 0.9934, 0.4647], ["Ge", 0.7902, 0.256, 0.4686], ["Ge", 0.5002, 0.5058, 0.4732], ["Ge", 0.7989, 0.792, 0.4673], ["Ge", 0.1468, 0.3699, 0.4293], ["Ge", 0.3846, 0.1373, 0.4241], ["Ge", 0.1404, 0.8807, 0.4288], ["Ge", 0.3893, 0.6348, 0.4231], ["Ge", 0.6372, 0.3776, 0.4297], ["Ge", 0.8881, 0.1249, 0.417], ["Ge", 0.6427, 0.8808, 0.4214], ["Ge", 0.8967, 0.6305, 0.4276], ["Ge", 0.0133, 0.2586, 0.3767], ["Ge", 0.2545, 0.0077, 0.3787], ["Ge", 0.0144, 0.7558, 0.3789], ["Ge", 0.2571, 0.5048, 0.3793], ["Ge", 0.5109, 0.2593, 0.3779], ["Ge", 0.7549, 0.0071, 0.3739], ["Ge", 0.5107, 0.7574, 0.3762], ["Ge", 0.7578, 0.5068, 0.3808], ["Ge", 0.125, 0.125, 0.3296], ["Ge", 0.375, 0.375, 0.3296], ["Ge", 0.125, 0.625, 0.3296], ["Ge", 0.375, 0.875, 0.3296], ["Ge", 0.625, 0.125, 0.3296], ["Ge", 0.875, 0.375, 0.3296], ["Ge", 0.625, 0.625, 0.3296], ["Ge", 0.875, 0.875, 0.3296], ["Ge", 0.0, 0.0, 0.2826], ["Ge", 0.25, 0.25, 0.2826], ["Ge", 0.0, 0.5, 0.2826], ["Ge", 0.25, 0.75, 0.2826], ["Ge", 0.5, 0.0, 0.2826], ["Ge", 0.75, 0.25, 0.2826], ["Ge", 0.5, 0.5, 0.2826], ["Ge", 0.75, 0.75, 0.2826], ["Ge", 0.125, 0.375, 0.2355], ["Ge", 0.375, 0.125, 0.2355], ["Ge", 0.125, 0.875, 0.2355], ["Ge", 0.375, 0.625, 0.2355], ["Ge", 0.625, 0.375, 0.2355], ["Ge", 0.875, 0.125, 0.2355], ["Ge", 0.625, 0.875, 0.2355], ["Ge", 0.875, 0.625, 0.2355], ["Ge", 0.0, 0.25, 0.1884], ["Ge", 0.25, 0.0, 0.1884], ["Ge", 0.0, 0.75, 0.1884], ["Ge", 0.25, 0.5, 0.1884], ["Ge", 0.5, 0.25, 0.1884], ["Ge", 0.75, 0.0, 0.1884], ["Ge", 0.5, 0.75, 0.1884], ["Ge", 0.75, 0.5, 0.1884], ["Ge", 0.125, 0.125, 0.1413], ["Ge", 0.375, 0.375, 0.1413], ["Ge", 0.125, 0.625, 0.1413], ["Ge", 0.375, 0.875, 0.1413], ["Ge", 0.625, 0.125, 0.1413], ["Ge", 0.875, 0.375, 0.1413], ["Ge", 0.625, 0.625, 0.1413], ["Ge", 0.875, 0.875, 0.1413], ["Ge", 0.0033, 0.9948, 0.0915], ["Ge", 0.2486, 0.2486, 0.0915], ["Ge", 0.0015, 0.4985, 0.0951], ["Ge", 0.248, 0.7533, 0.0929], ["Ge", 0.5002, 0.9949, 0.0944], ["Ge", 0.7516, 0.2467, 0.0941], ["Ge", 0.4984, 0.4987, 0.0929], ["Ge", 0.7485, 0.7514, 0.0924], ["Ge", 0.122, 0.3784, 0.0452], ["Ge", 0.3686, 0.1094, 0.0459], ["Ge", 0.1335, 0.8787, 0.0405], ["Ge", 0.3587, 0.6116, 0.048], ["Ge", 0.6246, 0.369, 0.0477], ["Ge", 0.8743, 0.1196, 0.0459], ["Ge", 0.6055, 0.8581, 0.0449], ["Ge", 0.8797, 0.6228, 0.0485], ["Ge", 0.9645, 0.2798, 0.0008], ["Ge", 0.2725, 0.9881, 0.9812], ["Ge", 0.0264, 0.7161, 0.9974], ["Ge", 0.2415, 0.4953, 0.9905], ["Ge", 0.5325, 0.2046, 0.0051], ["Ge", 0.733, 0.9951, 0.0023], ["Ge", 0.4533, 0.7418, 0.9901], ["Ge", 0.7588, 0.4909, 0.0033], ["O", 0.0181, 0.9065, 0.8848], ["O", 0.1733, 0.1386, 0.6855], ["O", 0.4285, 0.9633, 0.8162], ["O", 0.6058, 0.2804, 0.5492], ["Er", 0.2161, 0.2968, 0.7283], ["Be", 0.7686, 0.978, 0.5866], ["O", 0.2436, 0.6149, 0.74], ["Er", 0.351, 0.548, 0.5699], ["O", 0.8749, 0.7763, 0.7877], ["O", 0.4688, 0.2698, 0.6135], ["Be", 0.9255, 0.639, 0.6873], ["O", 0.3128, 0.8315, 0.9798], ["Er", 0.692, 0.1277, 0.8952], ["Be", 0.1612, 0.5686, 0.7031], ["Be", 0.1398, 0.0294, 0.7967], ["Be", 0.2349, 0.9034, 0.6343], ["Be", 0.9103, 0.5584, 0.8656], ["O", 0.0321, 0.7603, 0.6049], ["Be", 0.6782, 0.4868, 0.8015], ["Be", 0.1224, 0.0058, 0.8861], ["O", 0.5449, 0.8159, 0.947], ["O", 0.2759, 0.7157, 0.5272], ["Be", 0.5641, 0.9633, 0.8353], ["Be", 0.4648, 0.9323, 0.9187], ["O", 0.0188, 0.6322, 0.8803], ["Be", 0.206, 0.4514, 0.6319], ["Be", 0.709, 0.6868, 0.6384], ["O", 0.7448, 0.7518, 0.9019], ["Be", 0.6002, 0.3627, 0.7263], ["Be", 0.0006, 0.8279, 0.7967], ["Be", 0.5283, 0.3735, 0.8554], ["O", 0.5309, 0.3973, 0.6837], ["Be", 0.2983, 0.7659, 0.9296], ["O", 0.5662, 0.0795, 0.5085], ["O", 0.858, 0.5451, 0.7148], ["Er", 0.2879, 0.795, 0.8307], ["Be", 0.755, 0.3874, 0.877], ["O", 0.9585, 0.7678, 0.9478], ["Be", 0.5381, 0.1421, 0.7121], ["O", 0.0587, 0.6378, 0.681], ["O", 0.552, 0.0109, 0.7265], ["O", 0.3068, 0.9206, 0.5826], ["Be", 0.8833, 0.0631, 0.6893], ["O", 0.4476, 0.7546, 0.7717], ["Be", 0.0077, 0.8928, 0.613], ["O", 0.8373, 0.3204, 0.5876], ["Be", 0.4749, 0.7307, 0.9067], ["Be", 0.0132, 0.4427, 0.7956], ["Er", 0.4945, 0.8872, 0.6254], ["O", 0.0711, 0.1512, 0.8791], ["O", 0.37, 0.2146, 0.5338], ["O", 0.2759, 0.3822, 0.596], ["Be", 0.7402, 0.2328, 0.5637], ["Be", 0.9931, 0.2474, 0.7801], ["O", 0.3987, 0.5678, 0.6535], ["O", 0.2122, 0.9933, 0.8435], ["O", 0.8544, 0.3792, 0.9809], ["Be", 0.9279, 0.2549, 0.6392], ["Be", 0.9275, 0.6792, 0.6125], ["Be", 0.1293, 0.1133, 0.6313], ["Be", 0.9615, 0.2184, 0.9008], ["O", 0.3353, 0.6037, 0.8254], ["Be", 0.365, 0.26, 0.8542], ["O", 0.1914, 0.4778, 0.9003], ["Be", 0.3442, 0.0487, 0.5849], ["O", 0.662, 0.8087, 0.7374], ["O", 0.0012, 0.9689, 0.8027], ["Be", 0.6943, 0.7711, 0.5545], ["O", 0.5307, 0.479, 0.8201], ["O", 0.7133, 0.6239, 0.8121], ["O", 0.0566, 0.1028, 0.5076], ["O", 0.1663, 0.0289, 0.9402], ["Be", 0.1392, 0.17, 0.9305], ["O", 0.1182, 0.6004, 0.9721], ["Be", 0.3683, 0.1627, 0.9274], ["O", 0.8202, 0.0276, 0.8571], ["O", 0.5395, 0.672, 0.8681], ["O", 0.2028, 0.9806, 0.7524], ["Be", 0.3448, 0.0363, 0.846], ["O", 0.9291, 0.5508, 0.5947], ["O", 0.6498, 0.117, 0.9781], ["O", 0.8407, 0.2607, 0.8838], ["Be", 0.7689, 0.0758, 0.8097], ["O", 0.8463, 0.1713, 0.6639], ["Be", 0.9165, 0.0382, 0.7677], ["O", 0.3752, 0.4213, 0.495], ["O", 0.8057, 0.5155, 0.8923], ["Be", 0.4442, 0.3935, 0.794], ["O", 0.4884, 0.0576, 0.5863], ["Be", 0.6839, 0.9599, 0.7272], ["O", 0.6231, 0.338, 0.893], ["Be", 0.605, 0.5764, 0.5673], ["O", 0.8466, 0.7134, 0.6533], ["O", 0.9346, 0.558, 0.8122], ["Be", 0.5536, 0.1537, 0.6155], ["Be", 0.941, 0.9737, 0.8513], ["O", 0.3839, 0.1385, 0.876], ["Be", 0.5297, 0.5097, 0.651], ["O", 0.6616, 0.818, 0.65], ["O", 0.7311, 0.7235, 0.5104], ["Er", 0.3854, 0.9197, 0.7344], ["O", 0.0662, 0.4651, 0.5306], ["O", 0.6637, 0.9038, 0.5647], ["Be", 0.7592, 0.851, 0.7821], ["O", 0.8728, 0.1747, 0.791], ["Be", 0.5099, 0.3404, 0.9209], ["O", 0.7519, 0.3802, 0.8236], ["O", 0.1035, 0.7495, 0.8099], ["Be", 0.604, 0.0256, 0.5562], ["O", 0.9033, 0.3627, 0.4835], ["Be", 0.1337, 0.6007, 0.9124], ["Be", 0.1898, 0.4423, 0.8512], ["O", 0.767, 0.9846, 0.6837], ["O", 0.0102, 0.3693, 0.747], ["O", 0.8691, 0.9231, 0.6116], ["Be", 0.742, 0.6126, 0.9187], ["Er", 0.4262, 0.5896, 0.7266], ["O", 0.0122, 0.2219, 0.9496], ["Be", 0.1139, 0.2368, 0.8373], ["Be", 0.8845, 0.4313, 0.6142], ["O", 0.418, 0.7278, 0.5941], ["Be", 0.6047, 0.7576, 0.6924], ["Be", 0.1273, 0.6914, 0.6354], ["Be", 0.3678, 0.7024, 0.6467], ["Be", 0.728, 0.1126, 0.6551], ["O", 0.6897, 0.5801, 0.9643], ["O", 0.9312, 0.3851, 0.6589], ["O", 0.6323, 0.1043, 0.8229], ["Be", 0.1188, 0.0423, 0.7175], ["O", 0.1387, 0.5071, 0.8102], ["O", 0.6838, 0.6681, 0.5877], ["O", 0.8946, 0.9007, 0.4918], ["O", 0.4735, 0.2511, 0.9545], ["Be", 0.0607, 0.6264, 0.8259], ["O", 0.471, 0.2774, 0.8186], ["O", 0.1913, 0.4415, 0.6824], ["O", 0.1098, 0.9716, 0.6298], ["Be", 0.0489, 0.776, 0.9003], ["O", 0.7042, 0.1042, 0.5919], ["O", 0.275, 0.1436, 0.6115], ["Be", 0.6582, 0.8622, 0.9196], ["Be", 0.7216, 0.5452, 0.7134], ["Be", 0.4638, 0.5893, 0.8393], ["O", 0.4107, 0.3755, 0.8893], ["O", 0.1647, 0.5671, 0.6046], ["O", 0.5524, 0.4815, 0.5988], ["O", 0.5833, 0.9597, 0.8907], ["O", 0.38, 0.8378, 0.8948], ["Be", 0.258, 0.5463, 0.786], ["O", 0.5271, 0.575, 0.5243], ["O", 0.6438, 0.8423, 0.8181], ["Be", 0.3328, 0.2609, 0.5925], ["Be", 0.5491, 0.3528, 0.5861], ["Be", 0.575, 0.7914, 0.7774], ["Be", 0.8396, 0.648, 0.7968], ["O", 0.3928, 0.1997, 0.695], ["Be", 0.7936, 0.8681, 0.6527], ["Be", 0.325, 0.7968, 0.5657], ["O", 0.7681, 0.9298, 0.9487], ["O", 0.0357, 0.2022, 0.6117], ["O", 0.1834, 0.7357, 0.906], ["Be", 0.3065, 0.1133, 0.6664], ["O", 0.2335, 0.3117, 0.8481], ["O", 0.401, 0.0321, 0.9495], ["O", 0.638, 0.6086, 0.6772], ["Er", 0.9904, 0.2529, 0.5458], ["Be", 0.9365, 0.4267, 0.7072], ["O", 0.4609, 0.7694, 0.6847], ["O", 0.9819, 0.0416, 0.7217], ["O", 0.2523, 0.2454, 0.9352], ["O", 0.4059, 0.8877, 0.4908], ["O", 0.3962, 0.6586, 0.9423], ["Be", 0.8565, 0.2867, 0.8282], ["Be", 0.5099, 0.1926, 0.5317], ["Be", 0.055, 0.5385, 0.5749], ["O", 0.119, 0.1779, 0.7871], ["O", 0.7798, 0.9844, 0.7689], ["Be", 0.6583, 0.717, 0.8462], ["Be", 0.2699, 0.3611, 0.9065], ["O", 0.5987, 0.1583, 0.6636], ["O", 0.3455, 0.4267, 0.764], ["O", 0.8061, 0.1844, 0.5201], ["O", 0.6519, 0.4741, 0.7481], ["Be", 0.4761, 0.2811, 0.6662], ["O", 0.5856, 0.2399, 0.7466], ["Be", 0.5697, 0.2003, 0.795], ["O", 0.2425, 0.7649, 0.6464], ["O", 0.9978, 0.3291, 0.8269], ["O", 0.3412, 0.9761, 0.6647], ["Be", 0.8434, 0.8218, 0.93]]}, "structure_after_r2scan": {"lattice_angstrom": [[11.361, 0.0, 0.0], [0.0, 11.361, 0.0], [0.0, 0.0, 30.156]], "sites_fractional": [["Ge", 0.9851, 0.0086, 0.4698], ["Ge", 0.2955, 0.2779, 0.4804], ["Ge", 0.9949, 0.4818, 0.4739], ["Ge", 0.2854, 0.7766, 0.4722], ["Ge", 0.4891, 0.9911, 0.4646], ["Ge", 0.7771, 0.2611, 0.4645], ["Ge", 0.4839, 0.5047, 0.4726], ["Ge", 0.79, 0.7923, 0.4685], ["Ge", 0.1356, 0.3726, 0.429], ["Ge", 0.3786, 0.1371, 0.4237], ["Ge", 0.1303, 0.8847, 0.4298], ["Ge", 0.381, 0.6353, 0.4221], ["Ge", 0.6252, 0.3818, 0.429], ["Ge", 0.8787, 0.1261, 0.4162], ["Ge", 0.6358, 0.8811, 0.4227], ["Ge", 0.8894, 0.6351, 0.4274], ["Ge", 0.0096, 0.2557, 0.3762], ["Ge", 0.2505, 0.0055, 0.3783], ["Ge", 0.0115, 0.7559, 0.3784], ["Ge", 0.2535, 0.5016, 0.3783], ["Ge", 0.5068, 0.2569, 0.3771], ["Ge", 0.7501, 0.0031, 0.3734], ["Ge", 0.5081, 0.7561, 0.3759], ["Ge", 0.7548, 0.5065, 0.3802], ["Ge", 0.125, 0.125, 0.3296], ["Ge", 0.375, 0.375, 0.3296], ["Ge", 0.125, 0.625, 0.3296], ["Ge", 0.375, 0.875, 0.3296], ["Ge", 0.625, 0.125, 0.3296], ["Ge", 0.875, 0.375, 0.3296], ["Ge", 0.625, 0.625, 0.3296], ["Ge", 0.875, 0.875, 0.3296], ["Ge", 0.0, 0.0, 0.2826], ["Ge", 0.25, 0.25, 0.2826], ["Ge", 0.0, 0.5, 0.2826], ["Ge", 0.25, 0.75, 0.2826], ["Ge", 0.5, 0.0, 0.2826], ["Ge", 0.75, 0.25, 0.2826], ["Ge", 0.5, 0.5, 0.2826], ["Ge", 0.75, 0.75, 0.2826], ["Ge", 0.125, 0.375, 0.2355], ["Ge", 0.375, 0.125, 0.2355], ["Ge", 0.125, 0.875, 0.2355], ["Ge", 0.375, 0.625, 0.2355], ["Ge", 0.625, 0.375, 0.2355], ["Ge", 0.875, 0.125, 0.2355], ["Ge", 0.625, 0.875, 0.2355], ["Ge", 0.875, 0.625, 0.2355], ["Ge", 0.0, 0.25, 0.1884], ["Ge", 0.25, 0.0, 0.1884], ["Ge", 0.0, 0.75, 0.1884], ["Ge", 0.25, 0.5, 0.1884], ["Ge", 0.5, 0.25, 0.1884], ["Ge", 0.75, 0.0, 0.1884], ["Ge", 0.5, 0.75, 0.1884], ["Ge", 0.75, 0.5, 0.1884], ["Ge", 0.125, 0.125, 0.1413], ["Ge", 0.375, 0.375, 0.1413], ["Ge", 0.125, 0.625, 0.1413], ["Ge", 0.375, 0.875, 0.1413], ["Ge", 0.625, 0.125, 0.1413], ["Ge", 0.875, 0.375, 0.1413], ["Ge", 0.625, 0.625, 0.1413], ["Ge", 0.875, 0.875, 0.1413], ["Ge", 0.9991, 0.9997, 0.0921], ["Ge", 0.2537, 0.2425, 0.092], ["Ge", 0.0004, 0.4998, 0.0945], ["Ge", 0.2423, 0.7583, 0.0931], ["Ge", 0.4981, 0.9954, 0.0938], ["Ge", 0.7477, 0.2472, 0.0938], ["Ge", 0.5012, 0.494, 0.0938], ["Ge", 0.7429, 0.7541, 0.0935], ["Ge", 0.1092, 0.353, 0.0458], ["Ge", 0.3625, 0.1006, 0.0436], ["Ge", 0.1214, 0.8817, 0.0405], ["Ge", 0.3695, 0.6213, 0.0505], ["Ge", 0.6182, 0.3635, 0.0453], ["Ge", 0.8626, 0.1145, 0.0448], ["Ge", 0.5972, 0.8538, 0.0438], ["Ge", 0.8662, 0.6205, 0.0503], ["Ge", 0.9485, 0.2709, 0.9986], ["Ge", 0.2556, 0.9755, 0.9804], ["Ge", 0.0024, 0.7263, 0.0021], ["Ge", 0.2044, 0.5207, 0.0142], ["Ge", 0.5212, 0.1998, 0.0032], ["Ge", 0.7189, 0.9918, 0.0007], ["Ge", 0.4408, 0.736, 0.9877], ["Ge", 0.7519, 0.4884, 0.0038], ["O", 0.9981, 0.8921, 0.8842], ["O", 0.1383, 0.1319, 0.683], ["O", 0.4086, 0.9547, 0.8137], ["O", 0.5801, 0.2737, 0.553], ["Er", 0.1828, 0.2911, 0.7258], ["Be", 0.7511, 0.9633, 0.5815], ["O", 0.2163, 0.6069, 0.7391], ["Er", 0.3304, 0.5501, 0.5694], ["O", 0.8554, 0.7645, 0.7886], ["O", 0.4348, 0.272, 0.6168], ["Be", 0.9024, 0.6347, 0.6868], ["O", 0.2992, 0.8188, 0.978], ["Er", 0.6717, 0.1158, 0.8926], ["Be", 0.1342, 0.5627, 0.7017], ["Be", 0.1199, 0.0175, 0.7947], ["Be", 0.2098, 0.9023, 0.6311], ["Be", 0.8893, 0.5469, 0.8637], ["O", 0.0091, 0.7515, 0.6027], ["Be", 0.6586, 0.4729, 0.799], ["Be", 0.1037, 0.9914, 0.8849], ["O", 0.5279, 0.8065, 0.9438], ["O", 0.2611, 0.7128, 0.5255], ["Be", 0.5433, 0.9537, 0.8334], ["Be", 0.4453, 0.9182, 0.916], ["O", 0.999, 0.6198, 0.8787], ["Be", 0.1844, 0.4522, 0.6305], ["Be", 0.6844, 0.6787, 0.6372], ["O", 0.7318, 0.7445, 0.9021], ["Be", 0.5742, 0.3562, 0.724], ["Be", 0.9821, 0.8158, 0.7966], ["Be", 0.507, 0.3593, 0.8523], ["O", 0.4932, 0.4015, 0.6855], ["Be", 0.2814, 0.749, 0.9288], ["O", 0.5458, 0.0771, 0.5099], ["O", 0.8346, 0.5434, 0.7158], ["Er", 0.275, 0.7879, 0.825], ["Be", 0.7328, 0.3775, 0.8752], ["O", 0.9416, 0.7595, 0.9492], ["Be", 0.5605, 0.1263, 0.7092], ["O", 0.0352, 0.6351, 0.6797], ["O", 0.5418, 0.9995, 0.7241], ["O", 0.2866, 0.9189, 0.5807], ["Be", 0.8604, 0.0452, 0.6875], ["O", 0.4203, 0.7521, 0.7688], ["Be", 0.9839, 0.8841, 0.6096], ["O", 0.8109, 0.3155, 0.5873], ["Be", 0.4565, 0.7159, 0.9048], ["Be", 0.9903, 0.4306, 0.795], ["Er", 0.4742, 0.8851, 0.6237], ["O", 0.0499, 0.1364, 0.8775], ["O", 0.3469, 0.2157, 0.5333], ["O", 0.2527, 0.3843, 0.5939], ["Be", 0.7173, 0.2308, 0.5608], ["Be", 0.9693, 0.235, 0.7794], ["O", 0.3702, 0.5692, 0.6526], ["O", 0.1929, 0.9798, 0.8418], ["O", 0.854, 0.3844, 0.9801], ["Be", 0.903, 0.2474, 0.6379], ["Be", 0.9048, 0.6702, 0.6115], ["Be", 0.0989, 0.11, 0.6282], ["Be", 0.9417, 0.207, 0.8989], ["O", 0.3156, 0.5974, 0.8231], ["Be", 0.3432, 0.2474, 0.8518], ["O", 0.1709, 0.4628, 0.8996], ["Be", 0.3195, 0.0472, 0.5841], ["O", 0.6386, 0.7934, 0.7356], ["O", 0.982, 0.9566, 0.8021], ["Be", 0.6712, 0.7639, 0.5541], ["O", 0.5069, 0.4657, 0.8177], ["O", 0.6919, 0.6105, 0.8088], ["O", 0.0357, 0.1097, 0.5086], ["O", 0.148, 0.0164, 0.9387], ["Be", 0.1205, 0.1568, 0.9289], ["O", 0.1, 0.6046, 0.9861], ["Be", 0.3497, 0.1492, 0.9259], ["O", 0.7997, 0.0151, 0.8564], ["O", 0.5211, 0.656, 0.8665], ["O", 0.1845, 0.9726, 0.7499], ["Be", 0.324, 0.0255, 0.8439], ["O", 0.9104, 0.5404, 0.5949], ["O", 0.638, 0.1134, 0.9754], ["O", 0.819, 0.2476, 0.8832], ["Be", 0.749, 0.0644, 0.8087], ["O", 0.8277, 0.1516, 0.6596], ["Be", 0.8959, 0.0228, 0.7668], ["O", 0.3574, 0.4219, 0.493], ["O", 0.784, 0.5057, 0.8905], ["Be", 0.4168, 0.3835, 0.7917], ["O", 0.4658, 0.0605, 0.5867], ["Be", 0.6726, 0.9383, 0.7252], ["O", 0.6016, 0.3247, 0.89], ["Be", 0.5828, 0.5676, 0.5672], ["O", 0.8223, 0.7035, 0.6518], ["O", 0.9141, 0.5468, 0.8108], ["Be", 0.5003, 0.1536, 0.6216], ["Be", 0.9211, 0.9613, 0.8507], ["O", 0.3639, 0.1268, 0.8741], ["Be", 0.5033, 0.512, 0.6511], ["O", 0.6359, 0.8091, 0.6478], ["O", 0.7254, 0.7212, 0.5118], ["Er", 0.3675, 0.9201, 0.7308], ["O", 0.0483, 0.4648, 0.5294], ["O", 0.6344, 0.896, 0.564], ["Be", 0.7404, 0.8389, 0.7836], ["O", 0.85, 0.1635, 0.7906], ["Be", 0.4895, 0.3278, 0.9182], ["O", 0.7317, 0.3685, 0.822], ["O", 0.0873, 0.7385, 0.8091], ["Be", 0.5868, 0.0258, 0.5572], ["O", 0.8881, 0.3671, 0.4811], ["Be", 0.1187, 0.5873, 0.9037], ["Be", 0.1631, 0.424, 0.8503], ["O", 0.7615, 0.9529, 0.6854], ["O", 0.983, 0.3601, 0.7466], ["O", 0.8456, 0.9061, 0.6077], ["Be", 0.7281, 0.6064, 0.9181], ["Er", 0.3946, 0.5865, 0.725], ["O", 0.9955, 0.214, 0.9474], ["Be", 0.0925, 0.2217, 0.8356], ["Be", 0.8586, 0.4246, 0.6145], ["O", 0.3973, 0.7275, 0.5936], ["Be", 0.5786, 0.7506, 0.6903], ["Be", 0.1051, 0.6897, 0.6341], ["Be", 0.3428, 0.7047, 0.6456], ["Be", 0.7117, 0.118, 0.6389], ["O", 0.6826, 0.5774, 0.9648], ["O", 0.8952, 0.3756, 0.6603], ["O", 0.6123, 0.0954, 0.8211], ["Be", 0.0942, 0.0346, 0.7164], ["O", 0.1174, 0.4948, 0.81], ["O", 0.6623, 0.6587, 0.5866], ["O", 0.8809, 0.9052, 0.4927], ["O", 0.4558, 0.2403, 0.9527], ["Be", 0.0407, 0.6161, 0.8239], ["O", 0.447, 0.2647, 0.8145], ["O", 0.1639, 0.4366, 0.6806], ["O", 0.0842, 0.9675, 0.6252], ["Be", 0.0305, 0.7634, 0.9019], ["O", 0.6992, 0.0924, 0.5858], ["O", 0.2467, 0.142, 0.609], ["Be", 0.6424, 0.8532, 0.9174], ["Be", 0.6973, 0.5409, 0.7128], ["Be", 0.4419, 0.575, 0.8381], ["O", 0.3893, 0.3617, 0.8868], ["O", 0.1458, 0.568, 0.6035], ["O", 0.5239, 0.478, 0.5993], ["O", 0.5637, 0.95, 0.8883], ["O", 0.3601, 0.8202, 0.8918], ["Be", 0.2352, 0.5347, 0.785], ["O", 0.5082, 0.5725, 0.5241], ["O", 0.6201, 0.8292, 0.8163], ["Be", 0.3021, 0.2603, 0.5901], ["Be", 0.5222, 0.3477, 0.5888], ["Be", 0.5501, 0.784, 0.7746], ["Be", 0.819, 0.6345, 0.7936], ["O", 0.3405, 0.2154, 0.6922], ["Be", 0.7733, 0.8531, 0.6507], ["Be", 0.307, 0.7956, 0.5637], ["O", 0.7518, 0.9252, 0.9471], ["O", 0.012, 0.2055, 0.6088], ["O", 0.1619, 0.7172, 0.9096], ["Be", 0.2718, 0.1153, 0.6648], ["O", 0.2109, 0.2964, 0.8466], ["O", 0.3825, 0.0183, 0.9469], ["O", 0.6115, 0.6013, 0.6759], ["Er", 0.964, 0.2575, 0.5439], ["Be", 0.906, 0.4198, 0.7082], ["O", 0.4351, 0.77, 0.6829], ["O", 0.959, 0.0315, 0.7214], ["O", 0.2338, 0.2327, 0.9343], ["O", 0.3932, 0.8844, 0.4893], ["O", 0.3825, 0.6445, 0.9424], ["Be", 0.8346, 0.2741, 0.8275], ["Be", 0.4857, 0.187, 0.5335], ["Be", 0.0358, 0.5363, 0.5741], ["O", 0.0958, 0.1667, 0.7854], ["O", 0.76, 0.9702, 0.7692], ["Be", 0.6334, 0.7011, 0.8414], ["Be", 0.2505, 0.3473, 0.9056], ["O", 0.5875, 0.141, 0.6586], ["O", 0.3174, 0.4199, 0.7626], ["O", 0.7847, 0.1928, 0.5166], ["O", 0.6335, 0.4612, 0.7461], ["Be", 0.4149, 0.3029, 0.6678], ["O", 0.5703, 0.2292, 0.7428], ["Be", 0.5482, 0.1887, 0.7918], ["O", 0.2183, 0.7668, 0.6449], ["O", 0.9767, 0.3172, 0.8268], ["O", 0.3218, 0.9808, 0.6628], ["Be", 0.8281, 0.8161, 0.9297]]}, "definitions": "The barrier for holes is the channel's valence edge less the insulator's, and that for electrons is the insulator's conduction edge less the channel's. By our own rule, the glass's valence edge passes over one filled level for every 20 anions, which in oxides usually puts it 0.2 to 0.7 eV under the highest, and with nitrogen can put it further. Its conduction edge passes over up to as many empty levels that are spread over fewer than ten atoms.", "run_times": ["r²SCAN and HSE06 on the channel's crystal in our DFT code (8 atoms): 44 s on 16 vCPUs (Intel Xeon).", "melt, quench and vibrations of the glass with PET-MAD, 6 runs (133 atoms): 4,150 to 4,262 s each on 4 vCPUs (AMD EPYC).", "r²SCAN relaxation of the glass in our DFT code, 6 runs (133 atoms): 213 to 544 s each on 16 vCPUs (AMD EPYC, Intel Xeon).", "levels of the glass in our DFT code, once with HSE06 and twice with dielectric-dependent PBE0, 6 runs (133 atoms): 151 to 273 s each on 16 vCPUs (AMD EPYC, Intel Xeon).", "melt and quench of the insulator on the channel with PET-MAD, 10 runs (278 atoms): 735 to 3,117 s each on 16 vCPUs (AMD EPYC, Intel Xeon).", "r²SCAN relaxation of the stack in our DFT code, 10 runs (278 atoms): 236 to 1,411 s each on 16 vCPUs (AMD EPYC, Intel Xeon)."]}